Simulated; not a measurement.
{"subject": "A step of wet etching: the Si–O bond of Si(NHSiH₃)₂(OH)–OSiH₃, attacked in water by HF with H₃O⁺, with 3 further water molecules", "context": "The cluster is a free molecule that stands for one site of silicon oxynitride, with no lattice to hold it. The etchant is met in acidified HF. Clusters and etchants are crossed systematically, so this needn't be a workable etch, and one step's rate isn't a film's etch rate.", "cluster_smiles": "O[Si:1](N[SiH3])(N[SiH3])[O:2][SiH3]", "etchant_smiles": "[FH:3].[OH3+]", "numbered_atoms": "1 is the centre, 2 leaves it, and 3 or an atom like it attacks. Protons on N, O, S and halogens are free to move, so the names are of the starting forms.", "total_charge": 1, "method": {"search": "A learned potential (OrbMol-v2), with a correction for the solvent that we fitted to DFT, searched at random for the complexes, intermediates and saddles, with protons passing directly or by way of the other molecules. It kept only paths on which the named etchant breaks the named bond, though a water may bind the centre too, and which leave the cluster's other bonds whole. So an attack by another of the molecules, on another bond or on a capping group may be faster. Most of that search ran on a quicker network that we taught to copy the potential, which then refined the lowest. All structures are closed shells, so no path by way of radicals, or of the solid's own electrons and holes, was searched.", "structures_and_vibrations": "B3LYP-D4 in PySCF, in a C-PCM continuum of water with SMD's radii (but at least 2 Å for metals), then converged the lowest candidates, followed each saddle downhill to both its ends by relaxations in short steps, and gave the vibrations, by differences of its forces. Its basis is def2-SVP on H to F, and def2-TZVP on heavier atoms without the main groups' f functions, with diffuse functions on N, chalcogens and halogens. Every structure, vibration and energy here is from DFT or beyond. ", "energies": "Final energies are single points by PySCF, in the def2-TZVPD basis with density fitting, in SMD's continuum of water at 25 °C, with SMD18's radii for Br and I and at least 2 Å for each metal. Elements past Kr have def2's scalar-relativistic core potentials, and there is no other relativity, no spin–orbit coupling and no counterpoise correction. The second continuum is C-PCM, with 1.2 times the van der Waals radii (1.32 Å for H, and at least 2.4 Å for metals) and no surface tensions. The values in a vacuum are on the same structures. There most ions with two or more negative charges don't bind their last electrons, which only the basis holds in. CCSD(T) is a composite estimate of its basis limit in a vacuum, with ωB97M-V's solvation energy added: Hartree–Fock in quadruple zeta, MP2's correlation extrapolated from triple and quadruple zeta (both by PySCF), and Psi4's DLPNO-CCSD(T) less its local MP2 in triple zeta, with its normal cut-offs, but for a tight one on pairs and looser ones on triples. The bases are jun-cc-pV(n+d)Z for H, B to F and Al to Cl, cc-pwCVnZ for the d block, and aug-cc-pwCVnZ less its highest diffuse shell for the heavier p block, with core potentials from Cu on. The d block's outer cores and the heavier p block's d shells are correlated, and other cores are frozen. On 14 small reactions of ours, the local approximation was 0.014 eV (0.6% of their mean size) from canonical CCSD(T) on average, and at most 0.04 eV (3%), and bound every complex a little too weakly.", "charges_and_bond_orders": "Charges, Wiberg's bond orders (both in intrinsic atomic orbitals) and frontier levels are ωB97M-V's in SMD. Atoms are numbered by their lines in that point's own structure, and angles are in degrees.", "free_energies": "A free energy adds to each method's energy the zero-point and thermal terms of a rigid rotor and harmonic oscillator, with Grimme's free-rotor entropy for soft modes, at 1 mol/L. Each state is the lowest arrangement that was found for it, with no symmetry number or entropy of conformers, so values are for one bond. Changes of conformer and of hydrogen bonds, the moves of protons away from an intermediate's centre or within the reactants' and products' complexes, and a metal's uptake of water are all taken to be fast.", "barriers_and_rates": "The barrier is the largest rise in free energy along the path, from the separate reactants, their complex, or any intermediate that is reached before that rise's top. B3LYP-D4, with estimated thermal terms, judges which minima off the path are so reached. But where such a minimum seemed deep enough to raise the barrier, and its way in lay within about 30 kJ/mol of that top, ωB97M-V at 25 °C settles it for all methods. Every method's barrier is along the path that is lowest by ωB97M-V, which needn't be its own lowest. Rates are Eyring's, with no tunnelling or recrossing. The continuum is that of pure water at 25 °C at every temperature, which is a rough stand-in for a hot or concentrated bath, and its own entropy is counted in the energy. Bringing molecules together costs a gas's entropy here, so a barrier from the separate reactants probably grows too fast with temperature, by roughly 15 kJ/mol in 100 K, and these rates give no reliable activation energy."}, "known_errors": "These calculations missed their check against measurements, in every method. On 31 measured rates of molecules in water, ωB97M-V's barriers are 13 kJ/mol (17%) off on average, which is over a hundredfold in rate. It orders 49 of 53 clearly different pairs of molecules' rates rightly, but its differences are about as far off as the measured ones are large. Against 19 etch rates of Si, Ge and their compounds, each taken as one site's barrier, it's 27 kJ/mol (30%) off, and orders only 16 of 21 clear pairs rightly, so it doesn't predict selectivities. Its 22 activation energies are 30 kJ/mol (51%) too low on average. No molecule tested an oxidation, fluoride's attack on Si, or any bond of Si or Ge but Si–O, and nothing tested HfO₂, ZrO₂, a low-k film or any III–V compound but AlN. For Si–O bonds, ωB97M-V's barriers are 13 kJ/mol (19%) too high on average for four methylsiloxanes with H₃O⁺ and OH⁻, but 30 (30%) too low against six etch rates of silica. In our own tests, three new searches in place of the one, with an earlier and less thorough way of following them up, moved 102 barriers by 4 kJ/mol (6%) on average, 13 of them by over 10, and by at most 26. Converging and vibrating the structures again in a triple-zeta basis on every atom moved 21 smaller cases' barriers by 1.2 kJ/mol (1.4%) on average, and by at most 4. The forces leave out the grid's response. Adding it, on a finer grid, moved 34 structures' free energies by 0.3 kJ/mol on average (0.4% of a typical barrier), and by at most 3.", "separate_reactants": {"about": "The zero of every level is the cluster alone at 1 mol/L, and the etchant together with its waters at 1 mol/L, each in the continuum. That leaves out the coming together of HF and H₃O⁺ from a dilute bath, whose free energy is +21 kJ/mol by ωB97M-V at 1 mol/L, from three waters round each.", "cluster": {"centre": "Si2", "centre's_charge": 1.85, "centre's_neighbours": [{"atoms": "Si2–O7", "group": "O(Si), which leaves", "length_ang": 1.642, "bond_order": 0.69, "charge": -1.02, "hydrogen_bonds_accepted": 0}, {"atoms": "Si2–O1", "group": "OH", "length_ang": 1.646, "bond_order": 0.75, "charge": -0.9, "hydrogen_bonds_accepted": 0, "angle_from_the_leaving_atom": 109}, {"atoms": "Si2–N3", "group": "NH(Si)", "length_ang": 1.704, "bond_order": 0.78, "charge": -1.2, "hydrogen_bonds_accepted": 0, "angle_from_the_leaving_atom": 114}, {"atoms": "Si2–N5", "group": "NH(Si)", "length_ang": 1.708, "bond_order": 0.77, "charge": -1.2, "hydrogen_bonds_accepted": 0, "angle_from_the_leaving_atom": 104}], "highest_filled_eV": -9.837, "lowest_empty_eV": 0.784}, "etchant_with_its_waters": {"molecules": "HF + H₃O⁺ + 3 H₂O", "highest_filled_eV": -12.274, "imaginary_modes_counted_as_real_per_cm": ["30i"]}}, "mechanism": "associative: the centre takes a new group, and the bond breaks afterwards", "lowest_path_found": [{"point": "the reactants' complex", "molecules": "Si₄H₁₃N₂O₂⁺ + HF + 4 H₂O", "free_energy_at_25_C_kJ_per_mol": {"ωB97M-V": 14.2, "PBE0-D3(BJ)": 12.2, "r²SCAN-D4": 15.5, "LC-ωPBE-D3(BJ)": 14.9, "ωB97M-V in C-PCM": 7.4}, "energy_without_thermal_terms_by_ωB97M-V_kJ_per_mol": -53.2, "centre": "Si2", "centre's_charge": 1.87, "centre's_neighbours": [{"atoms": "Si2–O7", "group": "O(Si), which leaves", "length_ang": 1.611, "bond_order": 0.75, "charge": -1.01, "hydrogen_bonds_accepted": 0}, {"atoms": "Si2–O1", "group": "OH", "length_ang": 1.611, "bond_order": 0.84, "charge": -0.91, "hydrogen_bonds_accepted": 0, "angle_from_the_leaving_atom": 116}, {"atoms": "Si2–N3", "group": "NH(Si)", "length_ang": 1.688, "bond_order": 0.82, "charge": -1.2, "hydrogen_bonds_accepted": 0, "angle_from_the_leaving_atom": 108}, {"atoms": "Si2–N5", "group": "NH₂(Si)", "length_ang": 1.824, "bond_order": 0.55, "charge": -0.98, "hydrogen_bonds_accepted": 0, "angle_from_the_leaving_atom": 104}]}, {"point": "saddle 1", "what": "Between the two ends of its descents, Si2–F9 forms and H29 moves from F9 to O10.", "unstable_mode_per_cm": "60i", "that_mode_mostly_changes": ["Si2–F9", "O10–H29"], "free_energy_at_25_C_kJ_per_mol": {"ωB97M-V": 27.7, "PBE0-D3(BJ)": 35.9, "r²SCAN-D4": 31.0, "LC-ωPBE-D3(BJ)": 34.4, "ωB97M-V in C-PCM": 22.2}, "energy_without_thermal_terms_by_ωB97M-V_kJ_per_mol": -47.2, "centre": "Si2", "centre's_charge": 1.85, "centre's_neighbours": [{"atoms": "Si2–O7", "group": "O(Si), which leaves", "length_ang": 1.618, "bond_order": 0.74, "charge": -1.0, "hydrogen_bonds_accepted": 0}, {"atoms": "Si2–O1", "group": "OH", "length_ang": 1.619, "bond_order": 0.79, "charge": -0.9, "hydrogen_bonds_accepted": 1, "angle_from_the_leaving_atom": 113}, {"atoms": "Si2–N3", "group": "NH₂(Si)", "length_ang": 1.865, "bond_order": 0.53, "charge": -0.94, "hydrogen_bonds_accepted": 0, "angle_from_the_leaving_atom": 97}, {"atoms": "Si2–N5", "group": "NH(Si)", "length_ang": 1.688, "bond_order": 0.85, "charge": -1.18, "hydrogen_bonds_accepted": 0, "angle_from_the_leaving_atom": 121}, {"atoms": "Si2–F9", "group": "FH", "length_ang": 2.592, "bond_order": 0.08, "charge": -0.56, "hydrogen_bonds_accepted": 0, "angle_from_the_leaving_atom": 77}], "other_changing_bonds": [{"atoms": "F9–H29", "length_ang": 1.106, "bond_order": 0.44}, {"atoms": "O10–H29", "length_ang": 1.247, "bond_order": 0.39}]}, {"point": "intermediate 1", "what": "an adduct", "molecules": "Si₄H₁₃N₂O₂F + H₃O⁺ + 3 H₂O", "free_energy_at_25_C_kJ_per_mol": {"ωB97M-V": -18.9, "PBE0-D3(BJ)": -12.7, "r²SCAN-D4": -15.8, "LC-ωPBE-D3(BJ)": -16.5, "ωB97M-V in C-PCM": -14.4}, "energy_without_thermal_terms_by_ωB97M-V_kJ_per_mol": -98.6, "centre": "Si2", "centre's_charge": 1.84, "centre's_neighbours": [{"atoms": "Si2–O7", "group": "O(Si), which leaves", "length_ang": 1.657, "bond_order": 0.67, "charge": -1.01, "hydrogen_bonds_accepted": 0}, {"atoms": "Si2–O1", "group": "OH", "length_ang": 1.688, "bond_order": 0.67, "charge": -0.86, "hydrogen_bonds_accepted": 1, "angle_from_the_leaving_atom": 114}, {"atoms": "Si2–N3", "group": "NH₂(Si)", "length_ang": 1.989, "bond_order": 0.42, "charge": -0.93, "hydrogen_bonds_accepted": 0, "angle_from_the_leaving_atom": 86}, {"atoms": "Si2–N5", "group": "NH(Si)", "length_ang": 1.715, "bond_order": 0.8, "charge": -1.18, "hydrogen_bonds_accepted": 0, "angle_from_the_leaving_atom": 122}, {"atoms": "Si2–F9", "group": "F", "length_ang": 1.735, "bond_order": 0.47, "charge": -0.59, "hydrogen_bonds_accepted": 1, "angle_from_the_leaving_atom": 93}], "imaginary_modes_counted_as_real_per_cm": ["50i"]}, {"point": "saddle 2", "what": "Between the two ends of its descents, H15 moves from O10 to N3.", "unstable_mode_per_cm": "912i", "that_mode_mostly_changes": ["N3–H15", "O10–H15"], "free_energy_at_25_C_kJ_per_mol": {"ωB97M-V": -1.3, "PBE0-D3(BJ)": 1.3, "r²SCAN-D4": -2.0, "LC-ωPBE-D3(BJ)": -1.0, "ωB97M-V in C-PCM": -1.0}, "energy_without_thermal_terms_by_ωB97M-V_kJ_per_mol": -76.8, "centre": "Si2", "centre's_charge": 1.86, "centre's_neighbours": [{"atoms": "Si2–O7", "group": "O(Si), which leaves", "length_ang": 1.647, "bond_order": 0.7, "charge": -1.0, "hydrogen_bonds_accepted": 0}, {"atoms": "Si2–O1", "group": "OH", "length_ang": 1.656, "bond_order": 0.75, "charge": -0.9, "hydrogen_bonds_accepted": 0, "angle_from_the_leaving_atom": 125}, {"atoms": "Si2–N3", "group": "NH(Si)", "length_ang": 1.802, "bond_order": 0.62, "charge": -1.07, "hydrogen_bonds_accepted": 1, "angle_from_the_leaving_atom": 117}, {"atoms": "Si2–N5", "group": "NH₂(Si)", "length_ang": 1.971, "bond_order": 0.43, "charge": -0.93, "hydrogen_bonds_accepted": 0, "angle_from_the_leaving_atom": 86}, {"atoms": "Si2–F9", "group": "F", "length_ang": 1.721, "bond_order": 0.49, "charge": -0.61, "hydrogen_bonds_accepted": 1, "angle_from_the_leaving_atom": 93}], "other_changing_bonds": [{"atoms": "N3–H15", "length_ang": 1.306, "bond_order": 0.41}, {"atoms": "O10–H15", "length_ang": 1.211, "bond_order": 0.42}]}, {"point": "intermediate 2", "what": "an adduct", "molecules": "Si₄H₁₄N₂O₂F⁺ + 4 H₂O", "free_energy_at_25_C_kJ_per_mol": {"ωB97M-V": -33.5, "PBE0-D3(BJ)": -25.0, "r²SCAN-D4": -27.6, "LC-ωPBE-D3(BJ)": -30.3, "ωB97M-V in C-PCM": -41.0}, "energy_without_thermal_terms_by_ωB97M-V_kJ_per_mol": -116.9, "centre": "Si2", "centre's_charge": 1.89, "centre's_neighbours": [{"atoms": "Si2–O7", "group": "O(Si), which leaves", "length_ang": 1.63, "bond_order": 0.7, "charge": -1.02, "hydrogen_bonds_accepted": 0}, {"atoms": "Si2–O1", "group": "OH", "length_ang": 1.637, "bond_order": 0.76, "charge": -0.91, "hydrogen_bonds_accepted": 1, "angle_from_the_leaving_atom": 122}, {"atoms": "Si2–N3", "group": "NH₂(Si)", "length_ang": 1.964, "bond_order": 0.45, "charge": -0.93, "hydrogen_bonds_accepted": 0, "angle_from_the_leaving_atom": 91}, {"atoms": "Si2–N5", "group": "NH₂(Si)", "length_ang": 1.936, "bond_order": 0.47, "charge": -0.93, "hydrogen_bonds_accepted": 0, "angle_from_the_leaving_atom": 90}, {"atoms": "Si2–F9", "group": "F", "length_ang": 1.632, "bond_order": 0.6, "charge": -0.59, "hydrogen_bonds_accepted": 0, "angle_from_the_leaving_atom": 117}]}, {"point": "saddle 3", "what": "Between the two ends of its descents, Si2–O12 forms.", "unstable_mode_per_cm": "70i", "that_mode_mostly_changes": ["Si2–O12"], "free_energy_at_25_C_kJ_per_mol": {"ωB97M-V": -14.1, "PBE0-D3(BJ)": 2.8, "r²SCAN-D4": -1.6, "LC-ωPBE-D3(BJ)": -5.6, "ωB97M-V in C-PCM": -24.2}, "energy_without_thermal_terms_by_ωB97M-V_kJ_per_mol": -90.8, "centre": "Si2", "centre's_charge": 1.85, "centre's_neighbours": [{"atoms": "Si2–O7", "group": "O(Si), which leaves", "length_ang": 1.648, "bond_order": 0.67, "charge": -1.02, "hydrogen_bonds_accepted": 0}, {"atoms": "Si2–O1", "group": "OH", "length_ang": 1.657, "bond_order": 0.73, "charge": -0.9, "hydrogen_bonds_accepted": 0, "angle_from_the_leaving_atom": 109}, {"atoms": "Si2–N3", "group": "NH₂(Si)", "length_ang": 1.933, "bond_order": 0.48, "charge": -0.93, "hydrogen_bonds_accepted": 0, "angle_from_the_leaving_atom": 96}, {"atoms": "Si2–N5", "group": "NH₂(Si)", "length_ang": 1.922, "bond_order": 0.49, "charge": -0.93, "hydrogen_bonds_accepted": 0, "angle_from_the_leaving_atom": 98}, {"atoms": "Si2–F9", "group": "F", "length_ang": 1.666, "bond_order": 0.55, "charge": -0.59, "hydrogen_bonds_accepted": 1, "angle_from_the_leaving_atom": 101}, {"atoms": "Si2–O12", "group": "OH₂", "length_ang": 2.736, "bond_order": 0.09, "charge": -0.79, "hydrogen_bonds_accepted": 0, "angle_from_the_leaving_atom": 171}]}, {"point": "intermediate 3", "what": "an adduct", "molecules": "Si₄H₁₆N₂O₃F⁺ + 3 H₂O", "free_energy_at_25_C_kJ_per_mol": {"ωB97M-V": -39.5, "PBE0-D3(BJ)": -23.9, "r²SCAN-D4": -30.9, "LC-ωPBE-D3(BJ)": -36.8, "ωB97M-V in C-PCM": -43.4}, "energy_without_thermal_terms_by_ωB97M-V_kJ_per_mol": -128.8, "centre": "Si2", "centre's_charge": 1.83, "centre's_neighbours": [{"atoms": "Si2–O7", "group": "O(Si), which leaves", "length_ang": 1.71, "bond_order": 0.6, "charge": -1.03, "hydrogen_bonds_accepted": 0}, {"atoms": "Si2–O1", "group": "OH", "length_ang": 1.72, "bond_order": 0.61, "charge": -0.93, "hydrogen_bonds_accepted": 0, "angle_from_the_leaving_atom": 173}, {"atoms": "Si2–N3", "group": "NH₂(Si)", "length_ang": 1.98, "bond_order": 0.43, "charge": -0.92, "hydrogen_bonds_accepted": 0, "angle_from_the_leaving_atom": 89}, {"atoms": "Si2–N5", "group": "NH₂(Si)", "length_ang": 1.959, "bond_order": 0.45, "charge": -0.93, "hydrogen_bonds_accepted": 0, "angle_from_the_leaving_atom": 90}, {"atoms": "Si2–F9", "group": "F", "length_ang": 1.701, "bond_order": 0.51, "charge": -0.63, "hydrogen_bonds_accepted": 0, "angle_from_the_leaving_atom": 94}, {"atoms": "Si2–O12", "group": "OH₂", "length_ang": 1.819, "bond_order": 0.44, "charge": -0.71, "hydrogen_bonds_accepted": 0, "angle_from_the_leaving_atom": 87}], "imaginary_modes_counted_as_real_per_cm": ["98i"]}, {"point": "saddle 4", "what": "Between the two ends of its descents, H29 moves from O11 to O7 and H31 moves from O12 to O11.", "unstable_mode_per_cm": "510i", "that_mode_mostly_changes": ["O11–H29", "O7–H29"], "free_energy_at_25_C_kJ_per_mol": {"ωB97M-V": -11.6, "PBE0-D3(BJ)": 2.1, "r²SCAN-D4": -6.8, "LC-ωPBE-D3(BJ)": -9.9, "ωB97M-V in C-PCM": -13.0}, "energy_without_thermal_terms_by_ωB97M-V_kJ_per_mol": -92.6, "note": "By ωB97M-V, with the thermal terms, it lies under a neighbouring minimum, and so is no barrier from that side.", "centre": "Si2", "centre's_charge": 1.82, "centre's_neighbours": [{"atoms": "Si2–O7", "group": "OH(Si), which leaves", "length_ang": 1.836, "bond_order": 0.45, "charge": -0.9, "hydrogen_bonds_accepted": 0}, {"atoms": "Si2–O1", "group": "OH", "length_ang": 1.714, "bond_order": 0.64, "charge": -0.94, "hydrogen_bonds_accepted": 0, "angle_from_the_leaving_atom": 179}, {"atoms": "Si2–N3", "group": "NH₂(Si)", "length_ang": 1.979, "bond_order": 0.43, "charge": -0.92, "hydrogen_bonds_accepted": 0, "angle_from_the_leaving_atom": 87}, {"atoms": "Si2–N5", "group": "NH₂(Si)", "length_ang": 1.959, "bond_order": 0.45, "charge": -0.93, "hydrogen_bonds_accepted": 0, "angle_from_the_leaving_atom": 89}, {"atoms": "Si2–F9", "group": "F", "length_ang": 1.713, "bond_order": 0.49, "charge": -0.61, "hydrogen_bonds_accepted": 0, "angle_from_the_leaving_atom": 86}, {"atoms": "Si2–O12", "group": "OH", "length_ang": 1.722, "bond_order": 0.6, "charge": -0.91, "hydrogen_bonds_accepted": 0, "angle_from_the_leaving_atom": 87}], "other_changing_bonds": [{"atoms": "O7–H29", "length_ang": 1.196, "bond_order": 0.42}, {"atoms": "O11–H29", "length_ang": 1.217, "bond_order": 0.41}]}, {"point": "intermediate 4", "what": "an adduct", "molecules": "Si₄H₁₆N₂O₃F⁺ + 3 H₂O", "free_energy_at_25_C_kJ_per_mol": {"ωB97M-V": -10.9, "PBE0-D3(BJ)": 3.6, "r²SCAN-D4": -4.7, "LC-ωPBE-D3(BJ)": -7.3, "ωB97M-V in C-PCM": -17.6}, "energy_without_thermal_terms_by_ωB97M-V_kJ_per_mol": -107.2, "centre": "Si2", "centre's_charge": 1.82, "centre's_neighbours": [{"atoms": "Si2–O7", "group": "OH(Si), which leaves", "length_ang": 1.882, "bond_order": 0.42, "charge": -0.83, "hydrogen_bonds_accepted": 0}, {"atoms": "Si2–O1", "group": "OH", "length_ang": 1.71, "bond_order": 0.62, "charge": -0.9, "hydrogen_bonds_accepted": 0, "angle_from_the_leaving_atom": 178}, {"atoms": "Si2–N3", "group": "NH₂(Si)", "length_ang": 1.969, "bond_order": 0.44, "charge": -0.92, "hydrogen_bonds_accepted": 0, "angle_from_the_leaving_atom": 86}, {"atoms": "Si2–N5", "group": "NH₂(Si)", "length_ang": 1.944, "bond_order": 0.47, "charge": -0.93, "hydrogen_bonds_accepted": 0, "angle_from_the_leaving_atom": 88}, {"atoms": "Si2–F9", "group": "F", "length_ang": 1.703, "bond_order": 0.5, "charge": -0.62, "hydrogen_bonds_accepted": 0, "angle_from_the_leaving_atom": 85}, {"atoms": "Si2–O12", "group": "OH", "length_ang": 1.713, "bond_order": 0.6, "charge": -0.89, "hydrogen_bonds_accepted": 1, "angle_from_the_leaving_atom": 88}]}, {"point": "saddle 5", "what": "Between the two ends of its descents, Si2–O7 breaks.", "unstable_mode_per_cm": "69i", "that_mode_mostly_changes": ["Si2–O7"], "free_energy_at_25_C_kJ_per_mol": {"ωB97M-V": 1.2, "PBE0-D3(BJ)": 16.9, "r²SCAN-D4": 7.9, "LC-ωPBE-D3(BJ)": 10.8, "ωB97M-V in C-PCM": -2.1}, "energy_without_thermal_terms_by_ωB97M-V_kJ_per_mol": -86.6, "centre": "Si2", "centre's_charge": 1.87, "centre's_neighbours": [{"atoms": "Si2–O7", "group": "OH(Si), which leaves", "length_ang": 2.815, "bond_order": 0.07, "charge": -0.9, "hydrogen_bonds_accepted": 0}, {"atoms": "Si2–O1", "group": "OH", "length_ang": 1.649, "bond_order": 0.72, "charge": -0.91, "hydrogen_bonds_accepted": 0, "angle_from_the_leaving_atom": 171}, {"atoms": "Si2–N3", "group": "NH₂(Si)", "length_ang": 1.935, "bond_order": 0.48, "charge": -0.93, "hydrogen_bonds_accepted": 0, "angle_from_the_leaving_atom": 72}, {"atoms": "Si2–N5", "group": "NH₂(Si)", "length_ang": 1.945, "bond_order": 0.47, "charge": -0.92, "hydrogen_bonds_accepted": 0, "angle_from_the_leaving_atom": 90}, {"atoms": "Si2–F9", "group": "F", "length_ang": 1.664, "bond_order": 0.54, "charge": -0.58, "hydrogen_bonds_accepted": 0, "angle_from_the_leaving_atom": 71}, {"atoms": "Si2–O12", "group": "OH", "length_ang": 1.651, "bond_order": 0.75, "charge": -0.89, "hydrogen_bonds_accepted": 1, "angle_from_the_leaving_atom": 77}]}, {"point": "the products' complex", "molecules": "Si₃H₁₂N₂O₂F⁺ + SiH₄O + 3 H₂O", "free_energy_at_25_C_kJ_per_mol": {"ωB97M-V": -22.7, "PBE0-D3(BJ)": -10.7, "r²SCAN-D4": -17.7, "LC-ωPBE-D3(BJ)": -13.4, "ωB97M-V in C-PCM": -32.8}, "energy_without_thermal_terms_by_ωB97M-V_kJ_per_mol": -107.6, "centre": "Si2", "centre's_charge": 1.88, "centre's_neighbours": [{"atoms": "Si2–O7", "group": "OH(Si), which leaves", "length_ang": 3.506, "bond_order": 0, "charge": -0.9, "hydrogen_bonds_accepted": 2}, {"atoms": "Si2–O1", "group": "OH", "length_ang": 1.646, "bond_order": 0.75, "charge": -0.91, "hydrogen_bonds_accepted": 0}, {"atoms": "Si2–N3", "group": "NH₂(Si)", "length_ang": 1.944, "bond_order": 0.46, "charge": -0.93, "hydrogen_bonds_accepted": 0}, {"atoms": "Si2–N5", "group": "NH₂(Si)", "length_ang": 1.955, "bond_order": 0.46, "charge": -0.93, "hydrogen_bonds_accepted": 0}, {"atoms": "Si2–F9", "group": "F", "length_ang": 1.635, "bond_order": 0.58, "charge": -0.59, "hydrogen_bonds_accepted": 0}, {"atoms": "Si2–O12", "group": "OH", "length_ang": 1.637, "bond_order": 0.76, "charge": -0.91, "hydrogen_bonds_accepted": 0}]}], "barrier": {"at_25_C_kJ_per_mol": {"ωB97M-V": 40.6, "PBE0-D3(BJ)": 41.9, "r²SCAN-D4": 38.8, "LC-ωPBE-D3(BJ)": 47.6, "ωB97M-V in C-PCM": 41.4}, "range_over_the_methods_kJ_per_mol": 8.8, "that_range_as_percent_of_ωB97M-V's_barrier": 22, "by_ωB97M-V_it_runs": "from intermediate 3 to saddle 5", "its_parts_by_ωB97M-V_kJ_per_mol": {"energy_in_a_vacuum": 22.5, "the_continuum": 19.6, "zero_point_energy": -1.7, "thermal_enthalpy": -1.4, "minus_T_times_entropy": 1.6}, "the_same_rise_by_the_structures'_B3LYP-D4_kJ_per_mol": 41.2}, "rates": [{"celsius": 25, "barrier_by_ωB97M-V_kJ_per_mol": 40.6, "log10_of_the_rate_per_second_with_1_mol_per_L_of_etchant_with_its_parts_together": {"ωB97M-V": 5.7, "PBE0-D3(BJ)": 5.5, "r²SCAN-D4": 6.0, "LC-ωPBE-D3(BJ)": 4.5, "ωB97M-V in C-PCM": 5.5}}, {"celsius": 80, "barrier_by_ωB97M-V_kJ_per_mol": 40.9, "log10_of_the_rate_per_second_with_1_mol_per_L_of_etchant_with_its_parts_together": {"ωB97M-V": 6.8, "PBE0-D3(BJ)": 5.9, "r²SCAN-D4": 6.6, "LC-ωPBE-D3(BJ)": 5.8, "ωB97M-V in C-PCM": 6.7}}], "net_reaction": {"about": "That bond's reaction with the neutral reagent, between separate molecules in the continuum with no explicit water, each at 1 mol/L but for water, which is pure. Against eight measured equilibria, ωB97M-V's net reactions are 28 kJ/mol (109%) too favourable for the four in which HF replaces a borate's OH, and 6 (47%) off on average for the rest. Against the NBS tables (Wagman et al., J. Phys. Chem. Ref. Data 11, Suppl. 2, 1982), ωB97M-V in SMD hydrates a lone HF 14 kJ/mol (43%) too weakly, and a water 4 kJ/mol (16%) too strongly, which by itself makes the side with HF too high.", "smiles": "F + O[Si](N[SiH3])(N[SiH3])O[SiH3] >> O[SiH3] + O[Si](F)(N[SiH3])N[SiH3]", "free_energy_at_25_C_kJ_per_mol": {"ωB97M-V": -30.4, "PBE0-D3(BJ)": -27.5, "r²SCAN-D4": -33.0, "LC-ωPBE-D3(BJ)": -25.5, "CCSD(T)": -28.8, "ωB97M-V in C-PCM": -27.1}, "energy_without_thermal_terms_by_ωB97M-V_kJ_per_mol": -23.3}, "other_saddles_or_held_points": {"about": "These are the structures' own B3LYP-D4 energies, with no thermal terms, above the reactants' complex. None is on the paths above.", "list": [{"between": ["intermediate 1", "an adduct"], "is_a_saddle": true, "energy_kJ_per_mol": 16.8, "changing_bonds_ang": ["O–H 1.18", "O–H 1.24"]}, {"between": ["the products' complex", "intermediate 1"], "is_a_saddle": true, "energy_kJ_per_mol": 36.2, "changing_bonds_ang": ["Si–O 2.52"]}, {"between": ["the products' complex", "an adduct"], "is_a_saddle": true, "energy_kJ_per_mol": 37.0, "changing_bonds_ang": ["Si–O 2.34"]}]}, "starts_in_the_search": 10042, "series": ["Si(OH)–OSiH₃, with OSiH₃ or NHSiH₃ on the centre, in which what changes is the number of NHSiH₃ groups on the centre", "Si(NHSiH₃)₂(OH)–OSiH₃ with each etchant"], "structures_ang": {"the separate cluster": ["O -0.468 2.653 0.608", "Si -0.145 1.068 0.306", "N -0.271 0.276 1.810", "Si 0.622 -1.123 2.308", "N 1.383 0.756 -0.390", "Si 1.707 -0.051 -1.890", "O -1.207 0.523 -0.821", "Si -2.342 -0.632 -1.118", "H -0.572 3.248 -0.150", "H -0.959 0.631 2.475", "H 2.027 -0.804 2.679", "H -0.058 -1.699 3.493", "H 0.669 -2.133 1.222", "H 2.202 1.099 0.114", "H 1.002 -1.356 -1.957", "H 1.283 0.743 -3.073", "H 3.171 -0.278 -1.972", "H -2.071 -1.840 -0.302", "H -2.285 -0.975 -2.557", "H -3.688 -0.106 -0.785"], "the reactants' complex": ["O 1.215 -1.675 0.530", "Si 0.201 -0.683 1.293", "N -0.759 -1.472 2.434", "Si -1.044 -1.026 4.097", "N -0.867 0.036 0.000", "Si -2.434 0.812 0.514", "O 0.868 0.594 2.014", "Si 1.855 1.908 2.155", "F 0.354 -1.241 -3.769", "O -0.304 1.039 -3.714", "O -1.375 -2.048 -1.769", "O 2.251 -0.883 -1.793", "O 1.046 1.567 -1.481", "H 1.634 -1.424 -0.341", "H -1.152 -2.373 2.155", "H -1.516 0.376 4.181", "H 0.180 -1.150 4.926", "H -2.083 -1.943 4.619", "H -1.089 -0.727 -0.702", "H -3.370 -0.290 0.796", "H -2.141 1.623 1.709", "H -2.873 1.641 -0.626", "H 1.165 3.091 1.593", "H 2.131 2.113 3.594", "H 3.117 1.659 1.420", "H 1.531 2.385 -1.297", "H 1.693 -1.147 -2.556", "H 0.059 -0.214 -3.795", "H 0.191 1.398 -2.924", "H -0.801 -1.858 -2.541", "H -2.278 -2.051 -2.122", "H 3.158 -1.144 -2.015", "H -0.284 0.722 -0.535", "H 1.715 0.848 -1.563", "H 0.005 1.539 -4.487"], "saddle 1": ["O -0.657 0.206 -0.981", "Si -0.303 1.290 0.168", "N -0.240 2.890 -0.789", "Si 1.280 3.164 -1.793", "N -1.534 1.598 1.281", "Si -2.387 0.615 2.445", "O 1.250 1.263 0.619", "Si 2.446 0.406 1.376", "F -0.169 -0.797 1.698", "O -0.766 -2.853 0.720", "O 1.284 -1.142 -2.080", "O 1.423 -3.555 -0.730", "O -2.509 -1.832 -1.030", "H 0.012 -3.175 0.195", "H -0.346 3.690 -0.144", "H 2.311 3.635 -0.855", "H 0.913 4.191 -2.787", "H 1.599 1.871 -2.420", "H -1.879 2.559 1.269", "H -2.890 -0.651 1.867", "H -3.562 1.442 2.827", "H -1.623 0.342 3.684", "H 3.700 1.149 1.102", "H 2.561 -0.958 0.819", "H 2.216 0.366 2.836", "H 2.227 -3.660 -0.195", "H -1.069 2.946 -1.399", "H -1.468 -2.600 0.055", "H -0.436 -1.770 1.243", "H 1.142 -1.315 -3.023", "H 1.365 -2.029 -1.658", "H -3.349 -1.608 -0.601", "H 0.089 -0.317 -1.420", "H -1.992 -0.994 -1.042", "H 1.358 -4.369 -1.256"], "intermediate 1": ["O 0.450 -0.033 -1.695", "Si 0.825 0.711 -0.227", "N -0.374 2.187 -0.811", "Si -1.124 3.158 0.520", "N 2.148 1.786 -0.041", "Si 3.733 1.399 0.550", "O -0.276 0.436 0.980", "Si -0.502 -0.607 2.233", "F 1.818 -0.627 0.258", "O -3.595 -0.326 -0.115", "O 1.416 -3.275 -0.400", "O -1.187 -3.534 -1.051", "O -1.885 -1.240 -1.821", "H -3.718 -0.944 0.623", "H -1.128 1.754 -1.361", "H -2.335 2.449 0.970", "H -1.483 4.472 -0.059", "H -0.128 3.327 1.594", "H 2.028 2.765 -0.292", "H 3.711 0.832 1.921", "H 4.491 2.676 0.584", "H 4.466 0.449 -0.325", "H 0.641 -0.555 3.176", "H -0.669 -1.994 1.738", "H -1.736 -0.182 2.934", "H -0.223 -3.472 -0.803", "H 0.109 2.791 -1.487", "H -2.530 -0.853 -1.130", "H -3.344 0.515 0.302", "H 1.593 -2.355 -0.117", "H 1.675 -3.826 0.355", "H -1.031 -0.703 -1.801", "H 1.018 -0.786 -1.922", "H -1.621 -2.207 -1.515", "H -1.235 -4.189 -1.765"], "saddle 2": ["O -0.541 2.459 -1.495", "Si 0.014 1.171 -0.615", "N 0.621 -0.271 -1.509", "Si 0.132 -0.648 -3.189", "N -1.832 0.486 -0.684", "Si -2.967 1.285 0.484", "O -0.109 1.030 1.021", "Si 0.506 1.520 2.469", "F 1.608 1.814 -0.520", "O 0.406 -2.329 -0.079", "O 2.132 -1.681 1.784", "O 3.652 0.139 0.400", "O -2.175 -2.199 0.602", "H 0.122 3.135 -1.701", "H 0.470 -1.341 -0.777", "H 0.838 -1.888 -3.571", "H 0.511 0.467 -4.084", "H -1.332 -0.846 -3.202", "H -1.856 -0.521 -0.448", "H -2.580 2.700 0.632", "H -4.320 1.175 -0.103", "H -2.892 0.555 1.761", "H 0.041 0.561 3.496", "H 1.985 1.560 2.451", "H -0.018 2.873 2.780", "H 2.711 -2.402 2.073", "H 4.303 0.593 0.956", "H 3.035 0.841 0.111", "H -0.525 -2.361 0.276", "H -2.407 -2.105 1.539", "H 1.036 -2.152 0.690", "H 2.724 -1.034 1.322", "H -2.218 0.557 -1.632", "H -2.722 -2.931 0.275", "H 1.648 -0.210 -1.514"], "intermediate 2": ["O -0.971 -0.956 0.694", "Si 0.330 -1.287 -0.241", "N 0.899 -2.612 1.092", "Si 0.841 -2.137 2.843", "N -0.204 -0.085 -1.662", "Si 0.990 0.207 -2.992", "O 1.738 -0.480 -0.095", "Si 3.008 0.334 0.553", "F 0.275 -2.514 -1.317", "O -0.704 1.514 2.132", "O -2.891 2.280 -1.577", "O -0.446 2.499 -0.391", "O -3.248 -0.075 -0.259", "H -1.822 -0.593 0.296", "H 1.842 -2.935 0.841", "H 1.837 -2.967 3.552", "H -0.526 -2.405 3.321", "H 1.193 -0.708 2.927", "H -0.379 0.842 -1.218", "H 0.218 0.576 -4.197", "H 1.765 -1.027 -3.216", "H 1.849 1.320 -2.549", "H 3.942 0.677 -0.543", "H 2.519 1.566 1.213", "H 3.694 -0.529 1.545", "H -2.027 2.528 -1.170", "H 0.284 3.129 -0.481", "H -0.502 2.264 0.570", "H -0.845 0.602 1.806", "H -3.636 -0.712 -0.880", "H -3.511 2.977 -1.313", "H -3.174 0.775 -0.766", "H -1.110 -0.379 -2.049", "H -1.536 1.757 2.567", "H 0.307 -3.444 0.965"], "saddle 3": ["O -1.438 0.229 0.608", "Si 0.081 -0.204 0.106", "N 0.859 0.059 1.856", "Si 2.085 -1.154 2.412", "N -0.551 0.023 -1.694", "Si -2.321 -0.220 -2.003", "O 0.208 -1.846 0.092", "Si -0.599 -3.266 0.272", "F 1.575 0.244 -0.479", "O 0.349 2.688 -2.480", "O -1.664 0.186 3.344", "O 0.254 2.521 0.276", "O 2.849 1.590 -2.624", "H -1.644 0.256 1.568", "H 0.107 0.109 2.568", "H 1.332 -2.357 2.811", "H 2.776 -0.557 3.576", "H 3.028 -1.417 1.313", "H 0.002 -0.598 -2.298", "H -2.440 -0.413 -3.467", "H -2.772 -1.436 -1.304", "H -3.038 0.998 -1.594", "H -1.115 -3.719 -1.042", "H -1.731 -3.103 1.216", "H 0.351 -4.272 0.801", "H -1.992 0.952 3.841", "H -0.620 2.788 0.594", "H 0.056 3.316 -3.157", "H 2.561 0.987 -1.914", "H 3.041 1.013 -3.379", "H 0.266 2.784 -0.671", "H -2.095 -0.586 3.744", "H -0.298 0.977 -2.027", "H 1.272 2.424 -2.712", "H 1.265 1.004 1.847"], "intermediate 3": ["O -1.445 -1.732 0.253", "Si 0.101 -1.029 -0.018", "N 0.750 -1.760 1.704", "Si 0.723 -0.711 3.173", "N -0.474 -0.319 -1.751", "Si -2.230 -0.377 -2.150", "O 1.574 -0.173 -0.161", "Si 3.011 -0.376 -0.902", "F 0.703 -2.419 -0.790", "O 0.586 2.427 -2.245", "O 0.390 2.791 0.451", "O -0.562 0.439 0.828", "O -2.958 0.792 1.783", "H -1.497 -2.661 -0.008", "H 1.709 -2.092 1.546", "H 1.465 0.527 2.880", "H 1.401 -1.470 4.249", "H -0.685 -0.471 3.534", "H 0.041 -0.849 -2.466", "H -2.638 -1.781 -2.334", "H -2.379 0.351 -3.434", "H -2.992 0.323 -1.101", "H 3.812 0.858 -0.707", "H 3.765 -1.523 -0.328", "H 2.849 -0.610 -2.362", "H -0.145 1.363 0.707", "H -1.512 0.517 1.156", "H 1.473 2.425 -2.639", "H 0.065 3.023 -2.806", "H -3.150 0.140 2.476", "H 0.540 2.774 -0.527", "H 1.267 2.914 0.846", "H -0.123 0.650 -1.864", "H -3.647 0.653 1.114", "H 0.211 -2.614 1.893"], "saddle 4": ["O 2.249 -0.884 -1.689", "Si 0.986 -0.585 -0.569", "N -0.144 -1.999 -1.368", "Si -1.466 -1.469 -2.479", "N 2.060 0.744 0.390", "Si 3.390 0.174 1.465", "O -0.380 -0.281 0.619", "Si -0.752 -1.084 2.044", "F 1.540 -1.773 0.534", "O 0.397 2.545 2.015", "O -1.540 1.738 0.015", "O 0.270 0.621 -1.569", "O -4.116 1.396 -0.378", "H 2.864 -1.584 -1.432", "H -0.531 -2.602 -0.633", "H -0.861 -0.874 -3.683", "H -2.202 -2.701 -2.852", "H -2.366 -0.559 -1.752", "H 1.444 1.378 0.938", "H 4.223 -0.790 0.724", "H 4.194 1.368 1.817", "H 2.790 -0.406 2.679", "H 0.323 -0.928 3.043", "H -1.993 -0.439 2.529", "H -1.002 -2.514 1.757", "H -2.527 1.609 -0.145", "H -4.251 0.579 -0.886", "H 0.735 3.452 2.035", "H -1.022 0.698 0.376", "H -0.382 2.579 1.430", "H -1.093 1.778 -0.860", "H 0.797 0.830 -2.352", "H 2.460 1.348 -0.337", "H -4.594 1.251 0.455", "H 0.498 -2.616 -1.881"], "intermediate 4": ["O -1.057 -2.180 -0.454", "Si 0.048 -0.927 -0.089", "N 0.449 -1.663 1.692", "Si -0.646 -2.970 2.297", "N -0.121 -0.110 -1.845", "Si -1.654 -0.434 -2.741", "O 1.298 0.416 0.327", "Si 2.939 0.441 -0.122", "F 1.399 -1.786 -0.671", "O -1.498 2.733 0.355", "O 0.104 2.799 -1.877", "O -1.163 0.088 0.574", "O 0.734 2.365 1.804", "H -0.680 -2.949 -0.902", "H 0.452 -0.884 2.363", "H -2.032 -2.471 2.262", "H -0.237 -3.230 3.697", "H -0.427 -4.174 1.478", "H 0.664 -0.430 -2.427", "H -1.686 0.536 -3.860", "H -2.799 -0.205 -1.845", "H -1.605 -1.808 -3.273", "H 3.419 1.761 0.336", "H 3.667 -0.643 0.564", "H 3.036 0.329 -1.590", "H 1.009 1.204 0.965", "H -2.023 -0.349 0.648", "H 0.968 3.122 -1.580", "H -2.393 3.049 0.549", "H 0.555 2.093 2.718", "H -1.522 1.739 0.394", "H -0.495 2.936 -1.107", "H 0.012 0.921 -1.785", "H -0.129 2.693 1.446", "H 1.416 -2.011 1.699"], "saddle 5": ["O -1.783 -2.137 -0.732", "Si -0.685 -0.962 -0.368", "N -0.122 -1.603 1.368", "Si 0.774 -3.181 1.458", "N -0.739 -0.004 -2.060", "Si -0.124 -0.841 -3.552", "O 1.359 0.742 0.549", "Si 2.862 0.708 -0.142", "F 0.786 -1.527 -0.904", "O -1.611 2.951 -0.467", "O -1.253 1.022 2.857", "O -1.533 0.292 0.290", "O 0.212 2.959 1.539", "H -1.482 -2.943 -1.175", "H -0.934 -1.623 1.999", "H 0.183 -4.094 0.463", "H 0.580 -3.695 2.830", "H 2.193 -2.892 1.191", "H -0.225 0.879 -1.937", "H -0.764 -0.174 -4.705", "H -0.529 -2.256 -3.467", "H 1.338 -0.668 -3.578", "H 3.690 1.817 0.397", "H 3.493 -0.591 0.182", "H 2.770 0.853 -1.616", "H 1.006 1.599 0.908", "H -1.505 0.475 1.266", "H -2.055 1.358 3.285", "H -2.486 3.334 -0.303", "H 0.698 3.774 1.736", "H -1.709 1.989 -0.278", "H -0.738 1.821 2.605", "H -1.712 0.298 -2.198", "H -0.440 3.174 0.824", "H 0.485 -0.853 1.735"], "the products' complex": ["O -0.175 -1.501 0.280", "Si -1.218 -0.241 0.095", "N -1.285 -0.120 2.035", "Si -1.552 -1.650 2.969", "N -1.234 -0.416 -1.852", "Si -1.899 0.972 -2.802", "O 1.595 -1.176 -1.777", "Si 2.435 -2.095 -2.870", "F -2.815 -0.589 0.094", "O -0.156 3.127 1.839", "O 1.471 0.942 2.232", "O -0.797 1.327 -0.117", "O 2.709 0.640 -0.226", "H 0.446 -1.678 -0.459", "H -1.970 0.593 2.315", "H -0.224 -2.230 3.238", "H -2.401 -2.553 2.170", "H -2.229 -1.271 4.228", "H -0.251 -0.583 -2.135", "H -3.063 1.519 -2.083", "H -0.818 1.959 -2.972", "H -2.314 0.427 -4.114", "H 1.432 -2.942 -3.554", "H 3.438 -2.951 -2.188", "H 3.133 -1.235 -3.859", "H 2.295 0.714 0.669", "H -0.630 1.955 0.625", "H 0.123 3.994 1.504", "H -0.805 3.318 2.536", "H 2.071 -0.495 -1.210", "H 2.041 0.918 3.016", "H 1.073 1.841 2.217", "H -1.724 -1.286 -2.098", "H 3.655 0.508 -0.060", "H -0.359 0.257 2.313"]}, "run_times": ["search by a learned potential (OrbMol-v2) plus a model of solvation (35 atoms): 1,443 s on 32 vCPUs (AMD EPYC).", "convergence of saddles, with the descents to their ends, by B3LYP-D4 in C-PCM water, in PySCF, 8 runs (35 atoms): 542 to 1,409 s each on 16 vCPUs (AMD EPYC, Intel Xeon).", "relaxation of the lowest candidates by B3LYP-D4 in C-PCM water, in PySCF, 7 runs (35 atoms): 315 to 855 s each on 16 vCPUs (AMD EPYC, Intel Xeon).", "vibrations by B3LYP-D4 in C-PCM water, in PySCF, 11 runs (35 atoms): 909 to 1,783 s each on 32 vCPUs (AMD EPYC, Intel Xeon).", "def2-TZVPD single points in PySCF, in four functionals in SMD water, and in ωB97M-V also in C-PCM and a vacuum, 14 runs (35 atoms): 776 to 1,148 s each on 8 vCPUs (AMD EPYC, Intel Xeon).", "search by a learned potential (OrbMol-v2) plus a model of solvation, 3 runs (15 to 20 atoms): 163 to 392 s each on 16 vCPUs (AMD EPYC).", "relaxation of the lowest candidates by B3LYP-D4 in C-PCM water, in PySCF (20 atoms): 255 s on 8 vCPUs (Intel Xeon).", "vibrations by B3LYP-D4 in C-PCM water, in PySCF, 2 runs (16 to 20 atoms): 175 to 257 s each on 16 vCPUs (AMD EPYC).", "relaxation of the lowest candidates by B3LYP-D4 in C-PCM water, in PySCF, 4 runs (2 to 16 atoms): 12 to 262 s each on 4 vCPUs (AMD EPYC, Intel Xeon).", "vibrations by B3LYP-D4 in C-PCM water, in PySCF, 3 runs (2 to 15 atoms): 7 to 311 s each on 4 vCPUs (AMD EPYC).", "search by a learned potential (OrbMol-v2) plus a model of solvation, 2 runs (2 to 6 atoms): 11 to 18 s each on 4 vCPUs (AMD EPYC).", "def2-TZVPD single points in PySCF, in four functionals in SMD water, and in ωB97M-V also in C-PCM and a vacuum, 5 runs (2 to 20 atoms): 11 to 310 s each on 4 vCPUs (AMD EPYC)."]}